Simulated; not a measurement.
{"formula": "KSn3Cl7", "space_group": "C2/m", "property": "spin–orbit splittings at the band edges", "method": {"name": "r²SCAN with spin–orbit coupling", "program": "dft", "known_error": "In our tests on 11 semiconductors with no atom heavier than tellurium, r²SCAN's split-off energies were typically 5% under the measured ones (in Carrier and Wei, arXiv:cond-mat/0403409), while its gaps are usually too narrow, and its spin splittings have had only one test against measurement (Sakano et al., arXiv:1205.3005)."}, "notes": ["The bands, and so the gap, were made self-consistent with spin–orbit coupling, with no atom moved.", "The crystal has an inversion, which with time reversal keeps every level twofold, so no band's spins are split.", "Coordinates of k are in the reciprocal axes of the conventional cell.", "The remaining notes are on the crystal's structure and ground state.", "The gap of a halide in r²SCAN+rVV10 is typically 25 to 35% too narrow, by our tests."], "values": {"r²SCAN_gap_without_the_coupling_eV": 2.63, "r²SCAN_gap_with_the_coupling_eV": 2.58, "valence_top_at": "near k = (0, 0.88, 0)", "conduction_bottom_at": "near k = (0, 0.42, 0.5)", "valence_spin_splitting_meV": 0, "valence_spin_splitting_coefficient_α_eV_Å": 0, "conduction_spin_splitting_meV": 0, "conduction_spin_splitting_coefficient_α_eV_Å": 0}, "structure": {"cell": {"a": 8.949, "b": 10.468, "c": 6.914, "beta": 108.35}, "sites": [["K", "2a", 0, 0, 0], ["Sn", "2b", 0, 0.5, 0], ["Sn", "4h", 0, 0.2692, 0.5], ["Cl", "2c", 0, 0, 0.5], ["Cl", "4i", 0.3426, 0, 0.2906], ["Cl", "8j", 0.1759, 0.2914, 0.2198]], "relaxed_in": "r²SCAN+rVV10", "starting_structure": "a calculated one from the Alexandria database"}, "ground_state": {"method": "r²SCAN+rVV10", "program": "dft", "energy_above_hull_meV_per_atom": 82, "magnetic_order": "none"}, "notes_on_the_results": {"notes": ["Without the coupling, neither edge is a threefold level that lies clear of the other bands, so no split-off energy is given."]}, "run_times": {"this_property": ["r²SCAN single point, 2 runs (11 atoms): 7 s (36 k-points) and 20 s (144 k-points) on 4 vCPUs (Intel Xeon).", "r²SCAN single point with band energies (11 atoms, 36 k-points, bands at 73 k-points): 8 s on 16 vCPUs (Intel Xeon).", "r²SCAN single point with band energies, 2 runs (11 atoms, 36 k-points): 13 s (bands at 33 k-points) and 18 s (bands at 45 k-points) on 4 vCPUs (Intel Xeon).", "r²SCAN+SOC single point with band energies (11 atoms, 36 k-points, with a search for the band edges over many further k-points): 11 s on 16 vCPUs (Intel Xeon).", "Together these used 8.9 vCPU-minutes."]}}